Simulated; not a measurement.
{"formula": "Sr2YTaO6", "space_group": "I4/m", "property": "refractive index and optical absorption", "method": {"name": "r²SCAN by independent particles, moved to HSE06's gap, without excitons, local fields, phonons or spin–orbit coupling", "program": "dft", "known_error": "In our tests on 54 crystals with direct gaps over 1.2 eV, it missed the refractive index measured below the gap by 3% on average, while Abbe numbers were about a quarter too high, and absorption near the edge was often only half the measured."}, "notes": ["The onsets share the error of HSE06's gap. In our tests on 35 oxides of early transition metals to which it gave over 4 eV, HSE06's gap was always wider than the measured one, mostly an edge of absorption, by 1.0 eV on average.", "Coordinates of k are in the reciprocal axes of the conventional cell.", "The remaining notes are on the crystal's structure and ground state.", "A real form can lie above another if it is made at high pressure or temperature. DFT can also misrank two forms, as r²SCAN puts rutile above anatase, and hcp Co above bcc.", "In a wide-gap oxide of Ti, V, Nb, Ta, Mo or W, the gap in r²SCAN is typically 0 to 15% below the measured edge of absorption, by our tests."], "caution": "Some of these results are doubtful; see the notes after them.", "structure": {"cell": {"a": 5.795, "c": 8.411}, "sites": [["Sr", "4d", 0, 0.5, 0.25], ["Y", "2a", 0, 0, 0], ["Ta", "2b", 0, 0, 0.5], ["O", "4e", 0, 0, 0.2633], ["O", "8h", 0.2029, 0.3278, 0]], "relaxed_in": "r²SCAN", "starting_structure": "a calculated one from the Materials Project"}, "values": {"refractive_index_at_long_wavelengths": 1.96, "electronic_permittivity": 3.83, "refractive_index_at_589_nm": 1.99, "refractive_index_at_589_nm_by_polarisation": {"across c": 1.99, "along c": 2.01}, "birefringence_at_long_wavelengths": 0.019, "birefringence_at_589_nm": 0.02, "abbe_number": 38, "onset_of_direct_absorption_at_1_per_μm_eV": 5.62, "onset_above_band_gap_eV": 0.15, "onset_of_direct_absorption_at_10_per_μm_eV": 5.86, "direct_absorption_at_589_nm_per_μm": 0, "efficiency_of_an_ideal_solar_cell_0.5_μm_thick_by_direct_absorption_percent": 0.0}, "ground_state": {"method": "r²SCAN", "program": "dft", "energy_above_hull_meV_per_atom": 16, "magnetic_order": "none"}, "notes_on_the_results": {"notes": ["Every transition is moved up by 1.03 eV, which makes the least direct gap 5.52 eV, as in HSE06. The band gap in HSE06 is 5.46 eV, and without phonons nothing is absorbed between the two.", "The transition across r²SCAN's least direct gap, at a point near k = (0.23, 0.25, 0), is weak: its Kane energy 2|p|²/m is 0.01 eV, as a mean over polarisations (0.02 across c and 0.00 along c). The first transition at that point whose mean Kane energy is 1 eV or more lies 0.27 eV higher.", "Some polarisation reaches 1 per μm at 5.57 eV, and at 5.66 eV all of them do, a spread of 0.09 eV. By axis, it is first reached at 5.66 eV across c and 5.57 eV along c.", "Up to 13 eV, the mean ε₂, smoothed, has peaks of 6.3 at 7.1 eV, 5.2 at 8.7 eV and 4.2 at 11.6 eV.", "Spin–orbit coupling, which is left out, narrows the least direct gap by 0.08 eV, and may move the onsets by as much.", "The remaining notes are on the crystal's structure and ground state.", "The crystal lies 16 meV per atom above another structure of this formula, a measured one (COD 2100266) in space group P2_1/c."]}, "run_times": {"this_property": ["HSE06 single point with band energies (10 atoms, 4×4×4 k-mesh, bands at 3 k-points): 14 s on 16 vCPUs (Intel Xeon).", "r²SCAN single point with independent-particle optics, 2 runs (10 atoms, 5×5×5 k-mesh): 7 s (1 k-point for the optics, 38 empty bands) and 1.8 min (51 empty bands) on 4 vCPUs (AMD EPYC).", "Together these used 11 vCPU-minutes."]}}